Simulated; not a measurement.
{"formula": "Ca2CuTeO6", "space_group": "P2_1/c", "property": "band gap", "method": {"name": "HSE06, without phonons or spin–orbit coupling, but for the values that name the coupling", "program": "dft", "known_error": "In our tests on nine magnetic oxides of copper, HSE06's gap was always wider than the measured one, by 1.4 eV on average."}, "notes": ["Whether the gap is direct is judged in the zone of the magnetic cell, which is twice as large as the crystal's primitive cell and folds its bands.", "Excitations within a partly filled d shell can absorb light far below this gap.", "That is with the moments along c, and is only an estimate, since a magnet's band edges may be other states in the two methods.", "The remaining notes are on the crystal's structure and ground state.", "r²SCAN can choose the wrong magnetic order, or give one to a crystal that really has none."], "values": {"band_gap_eV": 3.15, "gap_type": "direct", "least_direct_gap_eV": 3.15, "band_gap_with_spin_orbit_eV": 3.14, "sizes_of_the_largest_moments_within_atomic_spheres_μB": {"Cu": 0.77}}, "structure": {"cell": {"a": 5.521, "b": 5.72, "c": 9.259, "beta": 126.5}, "sites": [["Ca", "4e", 0.2589, 0.0582, 0.7498], ["Cu", "2a", 0, 0, 0], ["Te", "2d", 0.5, 0, 0.5], ["O", "4e", 0.1538, 0.0345, 0.2488], ["O", "4e", 0.2597, 0.6818, 0.0456], ["O", "4e", 0.3705, 0.2181, 0.0495]], "relaxed_in": "r²SCAN", "starting_structure": "a calculated one from the Alexandria database"}, "ground_state": {"method": "r²SCAN", "program": "dft", "energy_above_hull_meV_per_atom": 31, "band_gap_eV": 0.81, "band_gap_with_spin_orbit_eV": 0.8, "magnetic_order": "antiferromagnetic"}, "notes_on_the_results": {"notes": ["The gap with spin–orbit coupling is HSE06's, less the 0.01 eV that the coupling takes from the gap in r²SCAN on this structure."]}, "run_times": {"this_property": ["HSE06 single point with band energies (40 atoms, 16 k-points, bands at 2 k-points, spin-polarised): 86 s on 32 vCPUs (AMD EPYC)."]}}